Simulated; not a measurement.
{"formula": "Zn4MnSe4S", "space_group": "Imm2", "property": "band gap", "method": {"name": "HSE06, without phonons or spin–orbit coupling", "program": "dft", "known_error": "In our tests on eight chalcogenides of divalent manganese, HSE06 missed the measured gap by 0.3 eV on average, and was about 1 eV too narrow in the one oxide."}, "notes": ["Whether the gap is direct is judged in the zone of the magnetic cell, which is twice as large as the crystal's primitive cell and folds its bands.", "Excitations within a partly filled d shell can absorb light far below this gap.", "The remaining notes are on the crystal's structure and ground state.", "r²SCAN can choose the wrong magnetic order, or give one to a crystal that really has none."], "values": {"band_gap_eV": 2.69, "gap_type": "direct", "least_direct_gap_eV": 2.69}, "structure": {"cell": {"a": 3.992, "b": 19.918, "c": 5.66}, "sites": [["Zn", "4d", 0, 0.2011, 0], ["Zn", "4d", 0, 0.4024, 0.0028], ["Mn", "2a", 0, 0, 0.0317], ["Se", "4d", 0, 0.1, 0.7536], ["Se", "4d", 0, 0.3017, 0.7516], ["S", "2b", 0, 0.5, 0.7696]], "relaxed_in": "r²SCAN", "starting_structure": "a calculated one, made by putting other elements into a structure from the Materials Project or the Crystallography Open Database and relaxing it with the learned potential PET-OMat"}, "ground_state": {"method": "r²SCAN", "program": "dft", "energy_above_hull_meV_per_atom": 13, "band_gap_eV": 2.07, "magnetic_order": "antiferromagnetic"}, "run_times": {"this_property": ["HSE06 single point with band energies (20 atoms, 25 k-points, bands at 5 k-points, spin-polarised): 3.7 min on 16 vCPUs (AMD EPYC)."]}}